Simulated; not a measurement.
{"material": "Fd-3m LuRh₂(111) on Pbcn Mo₂C(010)", "family": "joints between two conductors", "design": {"substrate": "Mo2C", "film": "LuRh2", "fit": 1}, "method": "One abrupt interface between two stoichiometric slabs in vacuum, at 0 K, with the film strained to the substrate. Indices are on the axes of each space group's standard setting. Each crystal was relaxed beforehand in r²SCAN+rVV10 in VASP. The learned potential PET-MAD ranked its faces and endings, and with D3 chose the arrangement, and but for magnetic metals and some other magnets set the film's thinning and inner displacements and each slab's far face, which DFT holds as they are. r²SCAN+rVV10 in our DFT code (PAW, 480 eV, dipole correction) relaxed up to 6 Å on each side of the interface, and the same atoms of each slab alone, for up to three pairs of endings. The values are those of the pair with the highest work of separation less the cost of its two cuts, which is the potential's less what the bare slabs gain in DFT.", "check_against_measurements": {"summary": "The works were compared with published values for 30 pairs. The 6 pairs of solid elements, whose values rest on estimated surface energies, were 0.27 J/m² off (root mean square), but the 24 of a metal on a carbide, nitride or boride, mostly measured as liquid drops and then raised by 28% (the median by which the solid metals' calculated surface energies exceed their liquids' measured surface tensions), were 1.3 J/m² too high on average, and their differences hardly beat predicting none (1.15 against 1.26 J/m²). The work functions of 41 faces, nearly all of elements, were 0.31 eV off, and 0.11 eV too low on average. Works between other compounds, and the distance, are unchecked. About a fifth of the library was added after this comparison: most of its magnets, ordered alloys and semimetals, every crystal of over 24 atoms, and those with Pr, Nd or a noble gas.", "properties": {"work of separation": {"bar": "missed, with an error in a change of 1.18 J/m², against a bar of 0.45 and 1.44 for predicting no change", "least_change_taken_as_resolved": "1.45 J/m²"}, "contact potential": {"bar": "missed, with an error in a change of 0.41 eV, against a bar of 0.30 and 0.82 for predicting no change", "least_change_taken_as_resolved": "0.45 eV"}}}, "known_limit": "Where our DFT code holds a lanthanide's 4f shell in the core, it uses pslibrary's PAW files with an added f projector. That projector was set by agreement with VASP, so a repeat in VASP isn't wholly independent.", "warnings": ["The 4f electrons of Lu are held in the core, as for a trivalent atom, by pslibrary's PAW files with an added f projector that was set by agreement with VASP.", "Nothing tests how far the two crystals would react in time, or whether this interface could be grown. Other faces, endings or oxygen contents can give very different values."], "substrate": {"formula": "Mo2C", "space_group": "Pbcn", "lattice_lengths_A": [4.721, 6.046, 5.207], "face": "(010)", "cells_in_the_ending": 1, "outer_planes_before_relaxing": "Mo₂C, Mo₂C at 1.5 Å", "on_the_relaxed_bare_face": "each element's outermost atom lies at a depth of 0.0 Å for C and 0.2 Å for Mo", "bare_work_function_eV": 4.41}, "film": {"formula": "LuRh2", "space_group": "Fd-3m", "lattice_lengths_A": [7.389, 7.389, 7.389], "face": "(111)", "cells_in_the_ending": 1, "outer_planes_before_relaxing": "Rh₃, Lu at 1.6 Å, Rh at 2.1 Å, Lu at 2.7 Å", "on_the_relaxed_bare_face": "each element's outermost atom lies at a depth of 0.0 Å for Rh and 1.1 Å for Lu", "note": "The lattice lengths are the unstrained crystal's, and the bare levels the strained film's.", "bare_work_function_eV": 5.2}, "fit": "2 cells of LuRh₂(111) on 2 of Mo₂C(010), with [10-1] along [001], in 49.2 Å² and 84 atoms; the film is strained by +4.3% and −0.3% in the plane and −1.2% along its normal", "values": {"work_of_separation_J_per_m2": 4.61, "shortest_distance_across_A": 1.99, "contact_potential_eV": 0.79}, "standard_errors": {"work_of_separation_J_per_m2": 0.17, "contact_potential_eV": 0.11, "shortest_distance_across_A": 0.04}, "definitions": {"work_of_separation_J_per_m2": "The energy to part the interface into two relaxed slabs, with the film still strained.", "shortest_distance_across_A": "The shortest distance between an atom of the substrate and one of the film.", "contact_potential_eV": "The film's work function less the substrate's, on the bare faces that join.", "standard_errors": "Rough allowances for tied endings, a field in a slab, charge in r²SCAN's bands or a semimetal's gap on the k-mesh. They aren't statistical, and leave out the method's own error."}, "search": ["the learned potential PET-MAD, with D3's dispersion, relaxed 48 placings of 6 pairs of endings, and has a work of separation of 4.54 J/m² for this one", "Mo₂C ends, before relaxing and in one cell of its face, in Mo₂C, Mo₂C at 1.5 Å", "LuRh₂ ends, before relaxing and in one cell of its face, in Rh₃, Lu at 1.6 Å, Rh at 2.1 Å, Lu at 2.7 Å"], "other_endings": ["in the same DFT with LuRh₂ ending in Lu, Rh at 0.5 Å, Lu at 1.1 Å, Rh₃ at 2.7 Å, which ranks 0.31 J/m² behind: contact potential −0.55 eV and work of separation 4.31 J/m², with a bare work function of 3.86 eV for LuRh₂ and Rh–C nearest across (its joined cell's furthest atom, of Rh, moved 1.05 Å)", "in the same DFT with Mo₂C ending in another arrangement of the same planes, which ranks 0.33 J/m² behind: contact potential +1.01 eV and work of separation 4.27 J/m², with a bare work function of 4.19 eV for Mo₂C and Rh–C nearest across (its joined cell's furthest atom, of Rh, moved 0.47 Å)", "another pair of endings ties with the first, in this ranking or in the potential's alone, so its values could have come first"], "bonding": "shortest distance across 1.99 Å (Rh–C, the film's atom first); contacts within 1.17 times their covalent radii and 0.7 Å of both atoms' shortest: Rh–C 6.1 per nm² at 1.99–2.09 Å, Rh–Mo 12.2 per nm² at 2.39–3.09 Å, Lu–Mo 2.0 per nm² at 3.18 Å", "structure": {"cell_A": [[0.0, 5.207, 0.0], [-9.442, 0.0, 0.0], [0.0, 0.0, 38.4]], "symbols": "Mo Mo C C Mo Mo Mo Mo C C Mo Mo Mo Mo C C Mo Mo Mo Mo C C Mo Mo Mo Mo C C Mo Mo Mo Mo C C Mo Mo Mo Mo C C Mo Mo Mo Mo C C Mo Mo Lu Rh Lu Rh Rh Rh Lu Rh Lu Rh Rh Rh Lu Rh Lu Rh Rh Rh Lu Rh Lu Rh Rh Rh Lu Rh Lu Rh Rh Rh Lu Rh Lu Rh Rh Rh", "substrate_atoms": 48, "positions_from_the_learned_potential_A": [[-3.33, 4.79, 7.8], [-1.38, 3.02, 7.8], [-2.36, 1.3, 7.58], [-4.72, 3.91, 9.11], [-3.51, 2.19, 9.17], [-1.21, 0.41, 9.17], [-1.2, 3.01, 10.63], [-3.53, 4.8, 10.63], [-4.72, 1.3, 10.65], [-2.36, 3.9, 12.16], [-1.15, 0.41, 12.17], [-3.57, 2.19, 12.17], [-3.56, 4.81, 13.63], [-1.16, 3.02, 13.66], [-2.34, 1.3, 13.65], [-4.71, 3.92, 15.13], [-3.51, 2.21, 15.16], [-1.21, 0.43, 15.24], [-1.16, 3.07, 16.75], [-3.53, 4.8, 16.62], [-4.71, 1.32, 16.64], [-2.48, 4.01, 18.24], [-1.26, 0.47, 18.17], [-3.36, 2.14, 18.04], [-8.05, 4.79, 7.8], [-6.1, 3.02, 7.8], [-7.08, 1.3, 7.58], [-9.44, 3.91, 9.11], [-8.23, 2.19, 9.17], [-5.93, 0.41, 9.17], [-5.92, 3.01, 10.63], [-8.25, 4.8, 10.63], [-0.0, 1.3, 10.65], [-7.08, 3.9, 12.16], [-5.88, 0.41, 12.17], [-8.29, 2.19, 12.17], [-8.29, 4.79, 13.65], [-5.89, 3.01, 13.65], [-7.09, 1.3, 13.64], [-0.03, 3.91, 15.18], [-8.26, 2.18, 15.17], [-5.92, 0.42, 15.16], [-5.9, 3.02, 16.62], [-8.25, 4.77, 16.64], [-9.43, 1.32, 16.72], [-7.06, 3.88, 18.19], [-5.96, 0.37, 18.04], [-8.03, 2.11, 18.05], [-6.38, 3.46, 30.82], [-7.91, 0.86, 30.58], [-4.73, 0.86, 29.77], [-7.11, 4.78, 28.42], [-7.11, 2.15, 28.42], [-4.72, 3.47, 28.41], [-4.73, 0.86, 26.69], [-6.3, 3.47, 26.31], [-7.83, 0.86, 25.77], [-5.54, 2.13, 24.11], [-5.51, 4.73, 24.19], [-7.86, 3.48, 24.16], [-7.95, 0.9, 22.69], [-4.54, 0.58, 22.08], [-6.39, 3.6, 21.32], [-3.8, 4.99, 19.56], [-4.09, 2.37, 20.32], [-6.35, 1.02, 20.33], [-1.66, 0.86, 30.82], [-3.19, 3.46, 30.58], [-0.01, 3.46, 29.77], [-2.39, 2.18, 28.42], [-2.39, 4.75, 28.42], [-0.0, 0.86, 28.41], [-0.01, 3.47, 26.69], [-1.58, 0.87, 26.31], [-3.11, 3.47, 25.77], [-0.8, 4.79, 24.2], [-0.8, 2.19, 24.11], [-3.14, 0.87, 24.23], [-3.13, 3.41, 22.64], [-9.44, 3.68, 22.03], [-1.69, 0.77, 21.37], [-8.87, 1.91, 20.3], [-8.47, 4.58, 19.51], [-1.5, 3.4, 19.87]], "relaxed_positions_A": [[-3.33, 4.79, 7.8], [-1.38, 3.02, 7.8], [-2.36, 1.3, 7.58], [-4.72, 3.91, 9.11], [-3.51, 2.19, 9.17], [-1.21, 0.41, 9.17], [-1.2, 3.01, 10.63], [-3.53, 4.8, 10.63], [-4.72, 1.3, 10.65], [-2.36, 3.9, 12.16], [-1.15, 0.41, 12.17], [-3.57, 2.19, 12.17], [-3.55, 4.8, 13.65], [-1.18, 3.02, 13.68], [-2.34, 1.29, 13.65], [-4.71, 3.92, 15.16], [-3.53, 2.2, 15.17], [-1.22, 0.42, 15.26], [-1.17, 3.05, 16.75], [-3.54, 4.81, 16.67], [-4.72, 1.32, 16.69], [-2.46, 4.01, 18.29], [-1.26, 0.47, 18.23], [-3.37, 2.16, 18.06], [-8.05, 4.79, 7.8], [-6.1, 3.02, 7.8], [-7.08, 1.3, 7.58], [-9.44, 3.91, 9.11], [-8.23, 2.19, 9.17], [-5.93, 0.41, 9.17], [-5.92, 3.01, 10.63], [-8.25, 4.8, 10.63], [-0.0, 1.3, 10.65], [-7.08, 3.9, 12.16], [-5.88, 0.41, 12.17], [-8.29, 2.19, 12.17], [-8.28, 4.78, 13.67], [-5.89, 3.02, 13.66], [-7.09, 1.3, 13.64], [-0.02, 3.91, 15.18], [-8.26, 2.18, 15.18], [-5.91, 0.43, 15.16], [-5.9, 3.02, 16.64], [-8.27, 4.78, 16.65], [-9.44, 1.31, 16.75], [-7.08, 3.89, 18.23], [-5.99, 0.36, 18.07], [-8.04, 2.1, 18.07], [-6.35, 3.42, 30.82], [-7.88, 0.82, 30.57], [-4.7, 0.82, 29.77], [-7.08, 4.74, 28.41], [-7.08, 2.11, 28.41], [-4.69, 3.42, 28.4], [-4.7, 0.82, 26.69], [-6.27, 3.43, 26.31], [-7.8, 0.82, 25.77], [-5.51, 2.11, 24.11], [-5.53, 4.71, 24.21], [-7.85, 3.44, 24.18], [-7.94, 0.87, 22.65], [-4.5, 0.52, 22.15], [-6.36, 3.58, 21.26], [-3.76, 4.97, 19.62], [-4.05, 2.35, 20.4], [-6.31, 1.01, 20.38], [-1.63, 0.82, 30.82], [-3.16, 3.42, 30.57], [0.03, 3.42, 29.77], [-2.36, 2.14, 28.41], [-2.36, 4.71, 28.41], [0.03, 0.82, 28.4], [0.02, 3.42, 26.69], [-1.55, 0.82, 26.31], [-3.07, 3.42, 25.77], [-0.77, 4.76, 24.21], [-0.8, 2.15, 24.12], [-3.12, 0.83, 24.27], [-3.13, 3.38, 22.64], [-9.41, 3.64, 22.06], [-1.69, 0.74, 21.37], [-8.89, 1.84, 20.3], [-8.45, 4.5, 19.59], [-1.49, 3.33, 19.88]], "largest_force_eV_per_A": 0.009}, "run_times": ["structure search with the learned potential PET-MAD and D3 (84 atoms): 182 s on 16 vCPUs (AMD EPYC).", "r²SCAN+rVV10 relaxation of a slab in our DFT code, 5 runs (36 to 84 atoms): 79 to 889 s each on 16 vCPUs (AMD EPYC, Intel Xeon).", "r²SCAN+rVV10 single point of a slab in our DFT code, 5 runs (36 to 84 atoms): 75 to 601 s each on 16 vCPUs (AMD EPYC, Intel Xeon).", "r²SCAN+rVV10 relaxation of a slab in our DFT code, 2 runs (48 atoms): 71 to 87 s each on 16 vCPUs (AMD EPYC, Intel Xeon).", "r²SCAN+rVV10 single point of a slab in our DFT code, 2 runs (48 atoms): 38 to 40 s each on 16 vCPUs (AMD EPYC, Intel Xeon)."]}